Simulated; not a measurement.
{"formula": "Ba2InBiO", "space_group": "P2_1/m", "property": "phonon spectrum", "method": {"name": "harmonic phonons by finite displacements in r²SCAN+rVV10", "program": "The DFT code for the forces and phonopy 4.13 for the interpolation, with our own scripts for the force constants and sums", "known_error": "In our tests of r²SCAN on insulators without moments, the highest optical frequency at Γ, without any longitudinal shift, was typically 1.3% from the measured one (91 crystals) and the entropy at 298 K 1.2% (62), with nine in ten within about 6 and 4%, but one soft polar mode was 30% too low."}, "notes": ["The force constants are from frozen waves at 8 distinct wavevectors, on a superlattice that is at least 9 Å across.", "The LO–TO splitting is from Born charges and ε∞ found by perturbation theory with r²SCAN.", "The optical frequencies at Γ are without the shift of the longitudinal modes.", "On a superlattice under 10 Å across the displacements may be off by 5% or more, since it has few of the long waves on which they rest.", "The sums over the modes are given whether or not the crystal survives to each temperature, and leave out anharmonicity and thermal expansion.", "An instability between the calculated wavevectors could be missed, as could a weak one to a uniform strain.", "The Debye temperature is that of a Debye spectrum with the same mean frequency, and can lie far from the usual one, which rests on the sound waves.", "The dispersion's lines are in the reciprocal axes of the conventional cell, and run from Γ up to the wave that doubles the primitive cell. A point with * is interpolated, which is least sure for the lowest branches, and can make a real mode imaginary. At ζ = 0 the longitudinal modes have their shift for that direction. On a superlattice under 10 Å across, a low mode with * can be off by half or more, as one was in our test of HfVGe.", "Wavevectors q are in the reciprocal axes of the conventional cell.", "The vibrations are calculated without spin–orbit coupling, which can shift them with such heavy atoms.", "The remaining notes are on the crystal's structure and ground state.", "Without spin–orbit coupling, the gap in r²SCAN+rVV10 of a compound of Pb, Bi or Po can be far wider than the real one, as it is in PbTe and Bi₂Te₃."], "values": {"has_imaginary_modes": false, "highest_frequency_cm-1": 426, "optical_frequencies_at_gamma_cm-1": [32, 46, 55, 63, 64, 65, 68, 70, 71, 71, 83, 84, 84, 98, 106, 110, 115, 117, 123, 128, 132, 218, 220, 315, 316, 379, 387], "highest_longitudinal_frequency_at_gamma_cm-1": 426, "frequencies_at_zone_boundary_cm-1": {"q = (0, 0, 1/2)": [19, 23, 32, 39, 43, 47, 50, 59, 67, 67, 75, 77, 79, 85, 85, 86, 86, 107, 111, 114, 118, 125, 129, 139, 219, 219, 322, 326, 381, 396], "q = (1/2, 0, 1/2)": [28, 35, 37, 48, 48, 53, 57, 61, 63, 66, 77, 79, 82, 85, 87, 87, 98, 103, 110, 113, 117, 122, 131, 131, 221, 221, 322, 333, 405, 405], "q = (1/2, 0, 0)": [32, 37, 40, 42, 52, 54, 59, 62, 62, 64, 73, 75, 79, 84, 88, 95, 98, 98, 111, 113, 122, 125, 128, 130, 220, 222, 319, 325, 391, 423], "q = (0, 1/2, 0)": [38, 38, 55, 55, 56, 56, 62, 62, 72, 72, 75, 75, 82, 82, 90, 90, 102, 102, 115, 115, 121, 121, 131, 131, 282, 282, 304, 304, 379, 379], "q = (1/2, 1/2, 0)": [44, 44, 47, 47, 56, 56, 70, 70, 72, 72, 76, 76, 87, 87, 92, 92, 102, 102, 117, 117, 122, 122, 130, 130, 273, 273, 299, 299, 375, 375], "q = (1/2, 1/2, 1/2)": [44, 44, 48, 48, 56, 56, 66, 66, 74, 74, 79, 79, 85, 85, 88, 88, 107, 107, 116, 116, 118, 118, 133, 133, 274, 274, 300, 300, 374, 374], "q = (0, 1/2, 1/2)": [46, 46, 54, 54, 57, 57, 61, 61, 69, 69, 73, 73, 82, 82, 90, 90, 106, 106, 114, 114, 121, 121, 130, 130, 282, 282, 306, 306, 379, 379]}, "dispersion_cm-1": {"(ζ, 0, 0)": {"ζ = 0": [0, 0, 0, 32, 46, 55, 64, 65, 65, 69, 70, 71, 71, 83, 84, 90, 98, 109, 110, 115, 122, 123, 132, 135, 218, 220, 316, 321, 379, 423], "ζ = 1/4*": [19, 22, 35, 43, 44, 52, 60, 61, 62, 67, 70, 77, 80, 83, 85, 90, 97, 106, 110, 114, 122, 124, 130, 132, 219, 221, 318, 323, 385, 423], "ζ = 1/2": [32, 37, 40, 42, 52, 54, 59, 62, 62, 64, 73, 75, 79, 84, 88, 95, 98, 98, 111, 113, 122, 125, 128, 130, 220, 222, 319, 325, 391, 423]}, "(0, ζ, 0)": {"ζ = 0": [0, 0, 0, 32, 46, 55, 63, 65, 65, 68, 70, 71, 74, 84, 84, 87, 98, 106, 114, 115, 117, 123, 128, 132, 218, 242, 315, 316, 379, 387], "ζ = 1/4*": [33, 37, 37, 48, 49, 55, 59, 60, 65, 67, 73, 80, 84, 85, 89, 90, 99, 103, 114, 116, 118, 120, 127, 130, 252, 263, 309, 311, 376, 383], "ζ = 1/2": [38, 38, 55, 55, 56, 56, 62, 62, 72, 72, 75, 75, 82, 82, 90, 90, 102, 102, 115, 115, 121, 121, 131, 131, 282, 282, 304, 304, 379, 379]}, "(0, 0, ζ)": {"ζ = 0": [0, 0, 0, 32, 46, 55, 64, 65, 65, 70, 71, 71, 74, 83, 84, 84, 98, 106, 110, 115, 118, 123, 132, 135, 218, 220, 316, 331, 379, 398], "ζ = 1/4*": [11, 18, 22, 31, 47, 49, 60, 62, 65, 69, 73, 74, 76, 84, 84, 85, 93, 107, 110, 115, 118, 124, 130, 137, 219, 219, 319, 329, 380, 397], "ζ = 1/2": [19, 23, 32, 39, 43, 47, 50, 59, 67, 67, 75, 77, 79, 85, 85, 86, 86, 107, 111, 114, 118, 125, 129, 139, 219, 219, 322, 326, 381, 396]}}, "density_of_states": {"bin_width_cm-1": 25, "percent_of_modes": [1, 13, 21, 20, 17, 7, 0, 0, 1, 2, 3, 1, 6, 1, 0, 6, 1]}, "mean_frequency_cm-1": 128, "mean_frequency_by_element_cm-1": {"Ba": 84, "In": 106, "Bi": 68, "O": 300}, "debye_temperature_of_the_mean_frequency_K": 246, "widest_gap_cm-1": 77, "branch_groups": [{"branches": 24, "range_cm-1": [0, 141], "kinetic_energy_percent": {"Ba": 49, "Bi": 25, "In": 24}}, {"branches": 2, "range_cm-1": [218, 282], "kinetic_energy_percent": {"O": 97}}, {"branches": 2, "range_cm-1": [299, 342], "kinetic_energy_percent": {"O": 93}}, {"branches": 2, "range_cm-1": [374, 426], "kinetic_energy_percent": {"O": 91}}], "zero_point_energy_meV_per_atom": 23.9, "vibrational_free_energy_meV_per_atom": {"50 K": 22, "100 K": 15, "200 K": -14, "298 K": -54, "600 K": -221, "1000 K": -501}, "vibrational_entropy_J_per_K_mol_atoms": {"50 K": 8.8, "100 K": 20.0, "200 K": 34.5, "298 K": 43.7, "600 K": 60.7, "1000 K": 73.4}, "isochoric_heat_capacity_J_per_K_mol_atoms": {"50 K": 12.9, "100 K": 18.8, "200 K": 22.6, "298 K": 23.8, "600 K": 24.6, "1000 K": 24.8}, "isochoric_specific_heat_at_298_K_J_per_g_K": 0.193, "mean_on_site_force_constant_N_per_m": {"Ba": 68, "In": 100, "Bi": 67, "O": 91}, "rms_displacement_along_one_axis_at_298_K_Å": {"Ba": 0.115, "In": 0.116, "Bi": 0.115, "O": 0.118}, "rms_displacement_along_one_axis_at_0_K_Å": {"Ba": 0.042, "In": 0.043, "Bi": 0.038, "O": 0.065}, "rms_displacement_by_axis_at_298_K_Å": {"Ba": {"a": 0.122, "b": 0.107, "c": 0.118}, "In": {"a": 0.117, "b": 0.116, "c": 0.122}, "Bi": {"a": 0.112, "b": 0.105, "c": 0.128}, "O": {"a": 0.115, "b": 0.115, "c": 0.126}}}, "structure": {"cell": {"a": 7.121, "b": 4.628, "c": 10.304, "beta": 104.8}, "sites": [["Ba", "2e", 0.1783, 0.25, 0.3962], ["Ba", "2e", 0.7046, 0.25, 0.9092], ["In", "2e", 0.6467, 0.25, 0.3309], ["Bi", "2e", 0.1771, 0.25, 0.7964], ["O", "2e", 0.3469, 0.25, 0.2157]], "relaxed_in": "r²SCAN+rVV10", "starting_structure": "a calculated one from the Alexandria database"}, "ground_state": {"method": "r²SCAN+rVV10", "program": "dft", "energy_above_hull_meV_per_atom": 51, "magnetic_order": "none"}, "notes_on_the_results": {"notes": ["The zone's boundary is listed only where a wave doubles the cell. The softest mode there has 37% of its kinetic energy on Bi, 36% on Ba and 23% on In, and moves the atoms mostly along a."]}, "run_times": {"this_property": ["r²SCAN+rVV10 single point, 83 runs: from 15 s (10 atoms, 192 k-points) to 99 s (20 atoms, 96 k-points) on 16 vCPUs, summing to 82 min.", "r²SCAN DFPT permittivity and Born charges with their ground state (10 atoms, 120 k-points, further k-points of its own for the field's response): 3.1 min on 16 vCPUs (Intel Xeon).", "phonopy, phonon spectrum and thermal properties from given force constants (10 atoms): 3 s on 4 vCPUs (AMD EPYC).", "phonopy, phonon density of states from given force constants (10 atoms): 3 s on 4 vCPUs (AMD EPYC).", "phonopy, phonon dispersion from given force constants (10 atoms): 2 s on 4 vCPUs (AMD EPYC).", "Together these used 23 vCPU-hours."]}}